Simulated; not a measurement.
{"formula": "Sr2Zn4InGe3", "space_group": "P-4m2", "property": "surface energy and work function", "of": {"face": "(1 0 0)", "terminations": ["SrZn2Ge2, with SrZn2InGe at 2.19 Å beneath it as cut", "SrZn2InGe, with SrZn2Ge2 at 2.19 Å beneath it as cut"]}, "method": {"name": "r²SCAN on a slab", "program": "dft", "known_error": "In our r²SCAN tests, work functions were 0.2 eV too low on average and up to 0.7 (37 faces of 16 crystals), and five elements' mean surface energies within 21% of measurement; compounds' are untested."}, "notes": ["The surface stress is rough: in our test on one face of a metal, it went from 0.8 to 1.9 N/m with the mesh and the thickness.", "The cut breaks 12.5 Sr–Zn (3.35 to 3.41 Å), 10.4 Sr–Ge (3.32 to 3.60 Å), 6.3 Zn–Ge (2.61 to 2.70 Å), 4.2 In–Ge (3.09 Å), 2.1 Sr–In (3.60 Å) and 2.1 Zn–In (2.70 Å) bonds per nm², besides 4.2 Zn–Zn (3.09 Å) contacts, for the two new faces together.", "The slab's two sides differ, so its energy and stress are their means, and any pair of numbers is in the order of the terminations.", "The slab is bare and stoichiometric. A learned potential (PET-OMat) chose its cut and starting positions, from which r²SCAN relaxed it, with its middle held. A reconstruction may have been missed, and no other thickness was tried."], "values": {"mean_surface_energy_J_per_m2": 0.78, "work_function_eV": [3.71, 3.83], "mean_tensile_surface_stress_averaged_over_directions_N_per_m": 1.5, "outer_atoms_move_out_from_slab_middle_A": [{"Sr": -0.05, "Zn": {"least": -0.09, "greatest": 0.13}, "Ge": 0.03}, {"Sr": -0.03, "Zn": {"least": -0.13, "greatest": 0.07}, "In": 0.33, "Ge": 0.04}]}, "structure": {"cell": {"a": 4.375, "c": 10.95}, "sites": [["Sr", "2g", 0, 0.5, 0.2384], ["Zn", "1a", 0, 0, 0], ["Zn", "1b", 0.5, 0.5, 0], ["Zn", "2g", 0, 0.5, 0.6446], ["In", "1c", 0.5, 0.5, 0.5], ["Ge", "1d", 0, 0, 0.5], ["Ge", "2g", 0, 0.5, 0.8706]], "relaxed_in": "r²SCAN", "starting_structure": "a calculated one from the Alexandria database", "slab": {"atoms": 30, "thickness_A": 13.1, "surface_cell": {"a": 4.38, "b": 10.95, "gamma": 90.0}}}, "ground_state": {"method": "r²SCAN", "program": "dft", "energy_above_hull_meV_per_atom": 2, "magnetic_order": "none"}, "run_times": {"this_property": ["The learned potential PET-OMat, first guess at the structure, which DFT may not use (10 atoms): 8 s on 4 vCPUs (Intel Xeon).", "The learned potential PET-OMat, screening and relaxations of candidate slabs, 3 runs (at most 112 atoms): from 23 s (1 face) to 7.9 min (13 faces) on 16 vCPUs, summing to 8.8 min.", "r²SCAN relaxation in a fixed cell, 4 runs (cell with vacuum): from 31 s (10 atoms, 81 k-points, 5 steps) to 3.5 min (30 atoms, 36 k-points, 5 steps) on 16 vCPUs (Intel Xeon), summing to 7.3 min.", "r²SCAN single point, 7 runs: from 33 s (10 atoms, 1,014 k-points) to 2.9 min (40 atoms, 45 k-points, cell with vacuum) on 16 vCPUs (Intel Xeon), summing to 9.4 min.", "r²SCAN single point (10 atoms, 169 k-points, cell with vacuum): 2.0 min on 4 vCPUs (Intel Xeon).", "Together these used 6.9 vCPU-hours.", "These runs were for 4 cuts of its faces together."]}}